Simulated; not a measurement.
{"formula": "La2Pd4SbP3", "space_group": "P-4m2", "property": "relaxed structure and formation energy", "method": {"name": "r²SCAN", "program": "dft", "known_error": "On compounds other than oxides and halides in our tests, it missed measured formation enthalpies by 0.06 eV per atom and volumes by 1.6% on average. Its competing phases and elements may have used any of our builds. Put on one zero, their energies agreed within 0.13 meV per atom in nine of ten, but about one magnetic run in fifty ended in another state."}, "notes": ["A learned potential took the relaxation's first steps, and DFT finished it. No distortion of lower symmetry was looked for, except any that an order of spins or orbitals brings, so the crystal may be unstable against one.", "The values with spin–orbit coupling rest on a further run, with no atom moved. All the others leave it out.", "The hull is built from a list of measured and predicted phases of these elements, in the same method. Most of those were relaxed by a learned potential and then loosely by DFT, which in a few left the potential's cell as it was.", "In our tests the cohesive energies of 22 transition metals missed by 0.4 eV per atom on average, and a compound carries its elements' errors in proportion.", "The states at the Fermi level are averaged over about 0.1 eV.", "A label such as Pd1 counts that element's sites, in the structure's order.", "Our list of phases has no other structure of this formula, so none was compared."], "values": {"formation_energy_eV_per_atom": -0.974, "energy_above_hull_meV_per_atom": 109, "cohesive_energy_eV_per_atom": 4.67, "band_gap_eV": 0.0, "states_at_fermi_level_per_eV_per_atom": 0.54, "unenhanced_sommerfeld_coefficient_mJ_per_K2_per_mol_of_atoms": 1.27, "density_g_per_cm3": 7.92, "volume_Å3_per_atom": 19.26, "magnetic_order": "none", "formation_energy_with_spin_orbit_eV_per_atom": -0.972, "band_gap_with_spin_orbit_eV": 0.0, "states_at_fermi_level_with_spin_orbit_per_eV_per_atom": 0.53, "dimensions_of_bonding": 3, "is_polar": false, "nearest_neighbours_Å": {"Pd–P": 2.38, "Pd–Sb": 2.61, "La–Pd": 3.23}, "neighbours": {"La": "8 Pd (4 at 3.23 and 4 at 3.32 Å), 6 P (4 at 3.26 and 2 at 3.49 Å) and 2 Sb at 3.49 Å [1 more P at 3.68 Å]", "Pd1 and Pd2": "4 P at 2.52 Å, 4 Pd at 3.06 Å and 4 La at 3.23 Å [PdP₄ tetrahedron, angles 105 to 119°]", "Pd3": "3 P (1 at 2.38 and 2 at 2.61 Å), 2 Sb at 2.61 Å and 4 La at 3.32 Å", "Sb": "4 Pd at 2.61 Å, 4 P at 3.06 Å and 4 La at 3.49 Å", "P1": "4 Pd at 2.61 Å, 4 Sb at 3.06 Å and 4 La at 3.49 Å [distorted PPd₄Sb₄La₄ cuboctahedron]", "P2": "5 Pd (1 at 2.38 and 4 at 2.52 Å) and 4 La at 3.26 Å"}, "lowest_mixture_of_other_formulas": [{"formula": "La2Pd4P3", "space_group": "I-4m2", "share_of_atoms": 0.771, "formation_energy_eV_per_atom": -1.188, "structure_is_by_analogy": true}, {"formula": "PdSb2", "space_group": "Pa-3", "share_of_atoms": 0.15, "formation_energy_eV_per_atom": -0.344, "structure_is_from": "the Materials Project"}, {"formula": "LaP", "space_group": "Fm-3m", "share_of_atoms": 0.057, "formation_energy_eV_per_atom": -1.823, "structure_is_from": "the Materials Project"}, {"formula": "PdP2", "space_group": "C2/c", "share_of_atoms": 0.021, "formation_energy_eV_per_atom": -0.497, "structure_is_from": "the Materials Project"}], "energy_above_that_mixture_meV_per_atom": 109}, "structure": {"cell": {"a": 4.334, "c": 10.253}, "sites": [["La", "2g", 0, 0.5, 0.2336], ["Pd", "1a", 0, 0, 0], ["Pd", "1b", 0.5, 0.5, 0], ["Pd", "2g", 0, 0.5, 0.6425], ["Sb", "1c", 0.5, 0.5, 0.5], ["P", "1d", 0, 0, 0.5], ["P", "2g", 0, 0.5, 0.8744]], "relaxed_in": "r²SCAN", "before_relaxation": {"source": "a calculated one from the Alexandria database", "space_group": "P-4m2", "cell": {"a": 4.313, "c": 10.432}, "sites": [["La", "2g", 0, 0.5, 0.2321], ["Pd", "1a", 0, 0, 0], ["Pd", "1b", 0.5, 0.5, 0], ["Pd", "2g", 0, 0.5, 0.6452], ["Sb", "1c", 0.5, 0.5, 0.5], ["P", "1d", 0, 0, 0.5], ["P", "2g", 0, 0.5, 0.8738]]}}, "notes_on_the_results": {"notes": ["Through its 6 P, La shares faces with 2 La, edges with 2 La, 9 Pd and 2 Sb, and corners with 8 La (La–P–La 128 to 140°), 10 Pd and 4 Sb. Through their 4 P, Pd1 and Pd2 each share edges with 4 La and 4 Pd, and corners with 8 La and 8 Pd (Pd–P–Pd 119 to 121°). Through its 3 P, Pd3 shares edges with 5 La and 2 Sb, and corners with 2 La, 10 Pd (Pd–P–Pd 108 to 121°) and 4 Sb. Through its 4 P, Sb shares edges with 4 La, 4 Pd and 4 Sb, and corners with 8 La, 8 Pd and 4 Sb (Sb–P–Sb 180°).", "The formation energy is relative to double hcp La, fcc Pd (ferromagnetic in r²SCAN, unlike the real metal; the moments lower that metal by about 10 meV per Pd atom), rhombohedral Sb and black P (measured enthalpies usually start from red P or else from white P, which lies higher).", "No lower state came from starting with parallel or opposed spins."]}, "run_times": {"relaxation_and_ground_state": ["The learned potential PET-MAD, first guess at the structure, which DFT may not use (10 atoms): 11 s on 4 vCPUs (Intel Xeon).", "r²SCAN single point, 11 runs (10 atoms): from 16 s to 49 s (both of those: 192 k-points, spin-polarised, light settings) on 4 vCPUs (Intel Xeon), summing to 5.4 min.", "r²SCAN single point, 2 runs (20 atoms, spin-polarised, light settings): 9 s (98 k-points) and 22 s (96 k-points) on 16 vCPUs.", "r²SCAN relaxation (10 atoms, 196 k-points, 14 steps): 80 s on 4 vCPUs (Intel Xeon).", "r²SCAN relaxation (10 atoms, 432 k-points, 7 steps): 18 s on 16 vCPUs (AMD EPYC).", "r²SCAN single point with band energies (10 atoms, 256 k-points, bands at 126 k-points): 9 s on 16 vCPUs (AMD EPYC).", "r²SCAN single point with density of states (10 atoms, 147 k-points, 1,176-point k-mesh for the density of states): 11 s on 16 vCPUs (AMD EPYC).", "r²SCAN+SOC single point with density of states (10 atoms, 147 k-points, 1,176-point k-mesh for the density of states): 21 s on 16 vCPUs (AMD EPYC).", "Together these used 52 vCPU-minutes."]}}